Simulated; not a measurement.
{"formula": "Sr16Mn8O29", "space_group": "P1", "property": "band gap", "method": {"name": "HSE06, without phonons or spin–orbit coupling", "program": "dft", "known_error": "In our tests on 44 magnetic insulators of 3d metals, HSE06 missed the measured gap, mostly an edge of absorption, by 0.7 eV on average, and was usually too wide."}, "notes": ["The least direct gap is taken within one spin.", "HSE06's band edges were sought on its k-mesh, at points where the ground state's bands lie at or near their edges, and where its own levels pointed to a narrower gap. So a place that symmetry doesn't fix is usually taken from those bands, and is only rough.", "Excitations within a partly filled d shell can absorb light far below this gap.", "Coordinates of k are in the reciprocal axes of the conventional cell.", "The remaining notes are on the crystal's structure and ground state.", "r²SCAN+U can choose the wrong magnetic order, or give one to a crystal that really has none."], "values": {"band_gap_eV": 2.66, "gap_type": "between opposite spins", "valence_top_at": "zone-boundary point k = (0, 0.5, 0)", "conduction_bottom_at": "zone-boundary point k = (0, 0.5, −0.5)", "least_direct_gap_eV": 2.69, "least_direct_gap_at": "near k = (0, 0.17, −0.22)", "sizes_of_the_largest_moments_within_atomic_spheres_μB": {"Mn": 3.2}}, "structure": {"cell": {"a": 6.829, "b": 10.244, "c": 10.803, "alpha": 90.12, "beta": 90.06, "gamma": 104.39}, "sites": [["Sr", "1a", 0, 0, 0], ["Sr", "1a", 0.0031, 0.9868, 0.5052], ["Sr", "1a", 0.1775, 0.5864, 0.2625], ["Sr", "1a", 0.1966, 0.6032, 0.765], ["Sr", "1a", 0.2336, 0.231, 0.2506], ["Sr", "1a", 0.2566, 0.2436, 0.7556], ["Sr", "1a", 0.4243, 0.8469, 0.5083], ["Sr", "1a", 0.4464, 0.8504, 0.0034], ["Sr", "1a", 0.4817, 0.493, 0.512], ["Sr", "1a", 0.5067, 0.491, 0.01], ["Sr", "1a", 0.6766, 0.0841, 0.2491], ["Sr", "1a", 0.6817, 0.1011, 0.7543], ["Sr", "1a", 0.7359, 0.7343, 0.2607], ["Sr", "1a", 0.754, 0.7502, 0.764], ["Sr", "1a", 0.9284, 0.3508, 0.0065], ["Sr", "1a", 0.9446, 0.3374, 0.5082], ["Mn", "1a", 0.2128, 0.9153, 0.253], ["Mn", "1a", 0.2171, 0.921, 0.7595], ["Mn", "1a", 0.463, 0.1677, 0.006], ["Mn", "1a", 0.4708, 0.1692, 0.5055], ["Mn", "1a", 0.7111, 0.4151, 0.2613], ["Mn", "1a", 0.7202, 0.4201, 0.755], ["Mn", "1a", 0.9581, 0.665, 0.5085], ["Mn", "1a", 0.9725, 0.6725, 0.0078], ["O", "1a", 0.081, 0.7852, 0.6406], ["O", "1a", 0.083, 0.7872, 0.3686], ["O", "1a", 0.105, 0.8057, 0.8946], ["O", "1a", 0.1811, 0.5826, 0.5182], ["O", "1a", 0.2142, 0.6006, 0.018], ["O", "1a", 0.2276, 0.2493, 0.0065], ["O", "1a", 0.2474, 0.2538, 0.4965], ["O", "1a", 0.3286, 0.0307, 0.1207], ["O", "1a", 0.3331, 0.036, 0.6332], ["O", "1a", 0.3464, 0.0525, 0.8748], ["O", "1a", 0.355, 0.0552, 0.3773], ["O", "1a", 0.4355, 0.8269, 0.2478], ["O", "1a", 0.4525, 0.8436, 0.7581], ["O", "1a", 0.471, 0.4831, 0.2682], ["O", "1a", 0.4962, 0.5072, 0.7495], ["O", "1a", 0.5781, 0.284, 0.142], ["O", "1a", 0.5889, 0.2944, 0.8905], ["O", "1a", 0.6056, 0.3056, 0.6195], ["O", "1a", 0.6988, 0.0931, 0.0047], ["O", "1a", 0.7109, 0.096, 0.4976], ["O", "1a", 0.721, 0.7375, 0.5163], ["O", "1a", 0.748, 0.7572, 0.0163], ["O", "1a", 0.8163, 0.5204, 0.4042], ["O", "1a", 0.8502, 0.549, 0.8674], ["O", "1a", 0.8532, 0.5554, 0.1361], ["O", "1a", 0.9321, 0.3286, 0.2658], ["O", "1a", 0.9616, 0.3494, 0.7485], ["O", "1a", 0.9705, 0.9831, 0.2447], ["O", "1a", 0.9809, -0.0006, 0.7562]], "relaxed_in": "r²SCAN+U (U = 1.7 eV on Mn)", "starting_structure": "a calculated one from the Materials Project"}, "ground_state": {"method": "r²SCAN+U", "program": "dft", "energy_above_hull_meV_per_atom": 0, "band_gap_eV": 1.58, "magnetic_order": "ferrimagnetic"}, "notes_on_the_results": {"notes": ["The valence top is in the spin of the negative moments, and the conduction bottom in the other.", "At their nearest, the two edges' k-points lie 0.29 Å⁻¹ apart.", "The remaining notes are on the crystal's structure and ground state.", "Its opposed Mn moments are equal, as in an antiferromagnet, and it counts as ferrimagnetic only because no symmetry relates their sites."]}, "run_times": {"this_property": ["HSE06 single point with band energies (53 atoms, 12 k-points, bands at 8 k-points, spin-polarised): 6.9 min on 32 vCPUs (Intel Xeon)."]}}